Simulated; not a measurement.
{"formula": "La6PtSe2S3", "space_group": "C2/m", "property": "plasma frequency and Fermi velocity", "method": {"name": "r²SCAN+rVV10", "program": "The DFT code and BoltzTraP2 26.3.1", "known_error": "In our tests on 28 metals, its plasma frequencies missed the measured ones by 13% in the median and were mostly too high, most of all in the magnets Fe and FeSn, at 1.7 and 2.6 times the measured."}, "notes": ["BoltzTraP2 interpolated the bands from 12178 irreducible k-points. The sums over the Fermi surface are at 300 K, without spin–orbit coupling. The plasma frequency is Drude's, unscreened. All electrons are taken to have one mean free path λ, which isn't calculated. Correlations that make electrons heavier are left out."], "structure": {"cell": {"a": 18.565, "b": 4.177, "c": 8.477, "beta": 102.93}, "sites": [["La", "4i", 0.1635, 0, 0.5922], ["La", "4i", 0.1706, 0, 0.0772], ["La", "4i", 0.4983, 0, 0.2402], ["Pt", "2a", 0, 0, 0], ["Se", "4i", 0.3321, 0, 0.6635], ["S", "2c", 0, 0, 0.5], ["S", "4i", 0.3335, 0, 0.1672]], "relaxed_in": "r²SCAN+rVV10", "starting_structure": "a calculated one from the Alexandria database"}, "values": {"plasma_frequency_eV": 2.26, "rms_fermi_velocity_1e5_m_per_s": 3.36, "resistivity_times_mean_free_path_1e-16_ohm_m2": 35.3, "lowest_plasma_frequency_eV": 1.5, "highest_plasma_frequency_eV": 2.67, "resistivity_times_mean_free_path_along_best_axis_1e-16_ohm_m2": 27.8, "resistivity_times_mean_free_path_along_worst_axis_1e-16_ohm_m2": 68.4}, "ground_state": {"method": "r²SCAN+rVV10", "program": "dft", "energy_above_hull_meV_per_atom": 29, "magnetic_order": "none"}, "notes_on_the_results": {"notes": ["The plasma frequency is 2.67 eV along b, 2.43 at 10° from c and 1.50 at 10° from the normal to the bc plane, with a root mean square of 2.26. On their own k-mesh, these sums have 0.46 states per eV and atom at the Fermi level.", "The resistivity times λ is 27.8 × 10⁻¹⁶ Ω m² along b, 29.0 at 13° from c and 68.4 at 13° from the normal to the bc plane, with a harmonic mean of 35.3."]}, "run_times": {"this_property": ["r²SCAN+rVV10 single point with band energies, 21 runs (12 atoms, 160 k-points): from 16 s (bands at 80 k-points) to 87 s (bands at 1,453 k-points) on 16 vCPUs (AMD EPYC), summing to 20 min.", "BoltzTraP2, band interpolation and Boltzmann transport, 4 runs (12 atoms, 6 bands): from 3 s (80 irreducible k-points) to 12 s (1,453 irreducible k-points) on 4 vCPUs (AMD EPYC), summing to 24 s.", "BoltzTraP2, band interpolation and Boltzmann transport, 2 runs (12 atoms, 6 bands): 56 s (4,483 irreducible k-points) and 8.6 min (12,178 irreducible k-points) on 32 vCPUs (AMD EPYC).", "Together these used 10 vCPU-hours."]}}